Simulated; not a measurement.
{"formula": "Co2Ni3Rh", "space_group": "C2/m", "property": "Bader charges", "method": {"name": "r²SCAN, with Bader's analysis of the density", "program": "our DFT code", "known_error": "In our tests on over 100 crystals, our DFT code's and VASP's mean charges of an element differed by 0.01 e in the median, and by about 0.3 e at most, in perchlorates, where our DFT code's match a calculation with all the electrons."}, "notes": ["Sites are numbered by element in the order of the structure's list, and are given only where an element's atoms differ by 0.05 e or more.", "A Bader charge is not an oxidation state: in a salt it's usually smaller, and in an alloy it also counts how the atoms share the space.", "Our own script averages the atoms' charges, and gives any maximum of the density on a bond between two like atoms of a non-metal or metalloid to those atoms.", "Electrons between the atoms, as in an electride, count as an atom's unless the density has a maximum there.", "The remaining notes are on the crystal's structure and ground state.", "r²SCAN puts the magnetic metals Cr, Fe and Co too low in energy beside many of their compounds, so one that has been made can seem unstable, most of all where that element is among its competing phases.", "r²SCAN can give a metal moments that are too large, or that the real one lacks, and can choose the wrong order."], "caution": "The crystal's structure or ground state is in some doubt; see the notes after the results.", "structure": {"cell": {"a": 15.323, "b": 2.556, "c": 8.177, "beta": 122.35}, "sites": [["Co", "4i", 0.0618, 0, 0.1942], ["Co", "4i", 0.2726, 0, 0.6438], ["Ni", "4i", 0.0552, 0, 0.6754], ["Ni", "4i", 0.2805, 0, 0.1594], ["Ni", "4i", 0.3902, 0, 0.5158], ["Rh", "4i", 0.3909, 0, 0.0134]], "relaxed_in": "r²SCAN", "starting_structure": "a calculated one from the Alexandria database"}, "values": {"mean_charges_e": {"Co": 0.19, "Ni": -0.01, "Rh": -0.35}, "charges_of_unlike_sites_e": {"Co1": 0.24, "Co2": 0.15, "Ni1": 0.01, "Ni2": 0.04, "Ni3": -0.09}, "mean_basin_volumes_Å3": {"Co": 10.4, "Ni": 10.8, "Rh": 14.3}}, "ground_state": {"method": "r²SCAN", "program": "our DFT code", "energy_above_hull_meV_per_atom": 40, "magnetic_order": "ferromagnetic"}, "notes_on_the_results": {"notes": ["The remaining notes are on the crystal's structure and ground state.", "The ground state leaves out spin–orbit coupling, which is strong on Rh, and can change or remove the moments, and with them the order and any gap."]}, "run_times": {"this_property": ["Our DFT code, r²SCAN single point with Bader charges (12 atoms, 640 k-points, spin-polarised): 67 s on 16 vCPUs (AMD EPYC)."]}}